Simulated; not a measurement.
{"title": "A matched pair for the selective deposition of Ru: Ru(EtCp)₂, with BuSH as the inhibitor, on Ru(0001) and on Si₃N₄", "precursor": "Ru(EtCp)₂ [bis(ethylcyclopentadienyl)ruthenium]", "inhibitor": "BuSH [butanethiol]", "co-reactant": "H₂ [hydrogen]", "series": ["Selective deposition: each precursor, after BuSH [butanethiol], on two surfaces. The first is bare Ru(0001), and the second is amorphous Si₃N₄ with 4.3 NH₂ and 4.3 NH per nm²", "Selective deposition: Ru(EtCp)₂ [bis(ethylcyclopentadienyl)ruthenium], after each inhibitor, on two surfaces. The first is bare Ru(0001), and the second is amorphous Si₃N₄ with 4.3 NH₂ and 4.3 NH per nm²", "Selective deposition: Ru(EtCp)₂ [bis(ethylcyclopentadienyl)ruthenium], after BuSH [butanethiol], on two surfaces. The first is bare Ru(0001), and the second is each member in turn"], "method": "Plane-wave PAW DFT, on periodic slabs. Learned potentials quenched any glass and proposed the poses and paths, and r²SCAN+rVV10 refined the lowest, so it gives the structures, bond lengths and charges. The other functionals' energies are single points on those structures, with hybrids only where the slab has a gap. A lower pose or path may exist, and only a few sorts of first reaction were searched. On a layer those were up to three sorts at what is left of the surface, and one attack on the inhibitor.", "known_errors": "Such calculations failed our test of whether they predict a measured selectivity. A kinetic rule, which we fixed beforehand, turned their energies into a call of growth on one surface, on the other, or with no selectivity. It was right for 22 of 50 published cases (44%), where always saying “no selectivity” is right for 25. Of the 25 selective cases it got 6 and had 3 backwards, and it called 9 of the other 25 selective. Where all the functionals agreed it was right for 19 of 38. On 24 further cases it got 11, as does that same guess. This tests the slabs, the energies and that rule together, and says nothing of any one energy's accuracy. The simpler comparisons of rates that are given here weren't tested themselves, and neither they nor the methods' agreement should be read as a forecast of whether or where a film grows. Each surface is one small, ideal patch, which is taken to stay as it is. A rate is that of the most reactive site that was found, however scarce, so a face with few such sites can seem as reactive as one with many. Steps, grain boundaries, dirt, later reactions, the precursor's decomposition in the gas and the growth of nuclei are left out, so a ratio of first steps' rates isn't a film's selectivity. This method's transition states missed our check against measurements: r²SCAN+rVV10 put 18 of 19, mostly of small molecules on silicon and metals, lower against the gas than experiments do, and was off by 0.38 eV on average (76% of their mean size, or 3.7 decades in a rate at 250 °C), and rev-vdW-DF2 by 0.30 eV (59%). A second check judged r²SCAN+rVV10's mean errors by pass marks that we fixed beforehand. Its measurements are mostly of small molecules, and its desorptions mostly of weakly bound ones, near 200 K. The 55 free-energy barriers to desorption from metals were 22% off, mostly too high, which passes, but is no better than guessing one value for all (rev-vdW-DF2 was 30% off, mostly too low, and misses). Without Au and Ag r²SCAN+rVV10's error is 32%, which would miss. The 31 on bare oxides and graphite were 18% off, which passes (rev-vdW-DF2 was 29% off, and misses). The 20 prefactors of desorption were 1.5 decades off, mostly too high, which only just passes, but is no better than guessing one value for all. The 16 free-energy barriers to a first reaction on metals were 26% off, mostly too low, which misses (rev-vdW-DF2 was 26% off, mostly too low, and misses). The 14 free-energy barriers to a layer's decomposition on metals were 51% off, mostly too high, which misses, and is no better than guessing one value for all (rev-vdW-DF2 was 50% off, and misses). The worst was four times too high, in a perfect layer that left its fragments no free site, and 3 more layers gave no value. The 10 chances that a precursor reacts at a collision were 4.2 decades off, too high in 8, which misses, and is no better than guessing one value for all (rev-vdW-DF2 was 4.0 decades off, too high in 8, and misses). About half of those references are our estimates from the dose that saturates a face, whereas the calculation is for its best site. The 12 chances that H₂ or CH₄ reacts at a collision with a metal were 1.6 decades off, too high in 12, which passes (rev-vdW-DF2 was 1.0 decades off, too high in 10, and passes). The 43 full layers' densities were 27% off, which misses. On metals the outcome was right for 42 of 43 molecules that react on heating, and 18 of 27 that leave whole, which misses. Another 5 of its slowest cases hadn't ended. No rate was checked for a precursor of Mo, Ru or Hf, on a native oxide, or for any precursor on a layer. The Si₃N₄ slab isn't in its lowest form. The values here count from the slab as it was prepared, unless they say otherwise.", "definitions": "Energies are electronic ones, in eV, with no zero-point term. A binding energy, a top and a reaction energy count from the surface and the molecule apart, and are negative where they lie lower. A reaction's top is its highest saddle, or what stands in for one, and its products may lie higher still. Its barrier is that top above the whole molecule's bound state, as it's given. No barrier was searched between that state and the gas or a path's start, so the desorption barrier is taken as the binding's size. A reaction's values are those of the site where its path was followed, and its product may lie lower at another. A table of the fastest reaction's rates takes each method's own fastest at each temperature. But on a layer each reaction's way in from the gas was followed too, and gives the top where it's the harder step. A layer's loss counts from the intact layer, with any co-reactant apart. It's that of one of the better-held molecules, so a weaker one may go sooner, and the last ones later. A method that has no value for it is given r²SCAN+rVV10's in the fates. Those and the uptakes are a freshly dosed layer's, before any co-reactant. A star marks what is bound to the surface, and ·H a molecule or ligand that has taken up a hydrogen.", "rates": {"about": "Rates are by transition-state theory, from each named method's energies on r²SCAN+rVV10's structures, with a value for each temperature. The spread is the range of the methods' logarithms. rev-vdW-DF2 and optB88-vdW are close kin, so their agreement shows little. Gases are ideal, with their translation, rigid rotation, symmetry number and spin. Calculated vibrations are r²SCAN+rVV10's harmonic ones, of the whole molecule and of the surface's light atoms that it engages. A small imaginary one counts as real, and any under 50 cm⁻¹ is raised to that. Estimated vibrations come from a rule of ours, which turns a gas's rigid motions into soft vibrations and is fitted to calculated ones, so their prefactors are only typical ones. On 919 calculated states, most of them outside that fit, it misses the free energy's thermal part by 12% on average (about 13-fold in a rate at 280 °C), and by far more with bulky ligands, so it's shifted to match a like calculated state where there is one. For a bulky precursor that is bonded or reacting on an insulator's layer, that shift instead comes from fits of ours to how tightly its structure is held, made on about 4,000 calculated states. With each face left out in turn, they miss those states' thermal part by 5% on average (about threefold in a rate at 250 °C). They're less sure in the most crowded states, and at a top that is no saddle. On a conductor's layer the same fits are used, and are less sure, since they were made on insulators. They're corrected there by half of their mean miss on the clean face, for that precursor or else for others. Every site is taken to cover 0.2 nm², to match the calculated one, to ignore its neighbours and to trap each molecule that strikes it while it's empty. Desorption follows from that by detailed balance. “At once” marks a constant over kT/h, about 10¹³ s⁻¹, where this theory fails and no spread is given. A reaction's rate is how fast an unreacted site is converted for good, if that were its only reaction. A product can fall back until its by-product leaves, or until a further step uses it up, which is assumed to take a second. Only the time that a site spends unreacted is counted, so a rate can exceed that step's. A layer's group that leaves as a molecule counts as lost only once it's in the gas. An H atom that splits off an arriving molecule on a metal is assumed not to return. The rate includes the wait for a molecule, so it can't exceed the collisions, and methods that all reach that limit may still differ on the barrier. Tunnelling, other conformers and a weakly bound molecule's free gliding are left out, so the spread isn't the whole error. These are single steps on an ideal face, and not rates of growth.", "celsius": [150, 250, 350], "pressures_Pa": {"precursor": 10, "inhibitor": 100, "co-reactant": 100}}, "surfaces": {"Ru(0001)": {"is": "bare Ru(0001)", "work_function_eV": {"r²SCAN+rVV10": 5.15}}, "Si₃N₄": {"is": "amorphous Si₃N₄ with 4.3 NH₂ and 4.3 NH per nm²", "note": "This is one patch of 1.2 nm² of one glass, whose sites differ from each other and from other patches'. Its top has tetrahedra that share an edge, which may be unusually reactive.", "slab's_band_edges_from_the_vacuum_eV": {"r²SCAN+rVV10": {"highest_filled": -4.53, "lowest_empty": -0.76}, "HSE06-D3(BJ)": {"highest_filled": -5.15, "lowest_empty": -0.75}}}}, "precursor_on_the_clean_surfaces": {"Ru(0001)": {"doubts": ["Some of these results are doubtful; see the notes after them."], "whole_molecule": {"held_by": "3 bonds between its Ru and the face's Ru and 5 bonds between its C and the face's Ru", "shortest_distances_Å": {"its Ru to the face's Ru": 2.56, "its C to the face's Ru": 2.14}, "its_most_stretched_bond": "Ru–C, by 114%", "bader_charge_of_the_bound_molecule_e": -0.38, "binding_energy_eV": {"r²SCAN+rVV10": -3.15, "rev-vdW-DF2": -2.7, "optB88-vdW": -2.62, "spread": "0.53 eV (17%)"}, "vibrations": "calculated", "desorption": {"log10_prefactor_per_second_at_250_C": 18.1, "log10_rate_constant_per_second": {"r²SCAN+rVV10": [-20.3, -13.0, -8.0], "rev-vdW-DF2": [-15.0, -8.6, -4.3], "optB88-vdW": [-14.0, -7.9, -3.7], "spread": [6.3, 5.1, 4.3]}}}, "fastest_reaction_by_r²SCAN+rVV10_at_250_C": {"equation": "Ru(EtCp)₂ → C₁₄H₁₇Ru* + H*, by C–H scission", "doubts": ["Its top is the highest structure on the lowest way through all that DFT's search calculated, and may be no true saddle.", "Some of these results are doubtful; see the notes after them."], "sort": "scission of one of its C–H bonds", "lengths_at_its_top_Å": {"C–H, parting": 1.44}, "bader_charge_of_the_gas's_atoms_at_its_end_e": -0.59, "reaction_energy_eV": {"r²SCAN+rVV10": -3.94, "rev-vdW-DF2": -3.44, "optB88-vdW": -3.31, "spread": "0.63 eV (16%)"}, "vibrations": "calculated", "log10_prefactor_per_second_at_250_C": 13.0, "notes_on_the_results": {"doubts": ["An approximate top stands in for its transition state, so its rate is rough.", "On its path the molecule comes near its periodic image, so the values include that contact."]}}, "other_reactions": [{"equation": "Ru(EtCp)₂ → Ru(EtCp)* + EtCp*", "no_result": "DFT followed it, but its top, its product or its rate was unsound, so its values are left out. As calculated it wasn't clearly faster than those that are given, though it might be."}], "notes_on_the_results": {"doubts": ["The bound molecule comes within 2.3 Å of its periodic image, so its energy includes that contact.", "The bound molecule has a bond far longer than in the gas (Ru–C, by 114%), so it's only loosely called whole. Its binding, and the barriers that count from it, are those of a molecule that has already opened or partly come apart."]}}, "Si₃N₄": {"cell": "1.16 nm², 105 atoms before the gas, 1×1 k-points and 510 eV", "doubts": ["Some of these results are doubtful; see the notes after them."], "whole_molecule": {"held_by": "no bond or hydrogen bond, going by distances", "shortest_distances_Å": {"its H to the face's Si": 2.65}, "bader_charge_of_the_bound_molecule_e": -0.01, "binding_energy_eV": {"r²SCAN+rVV10": -0.91, "rev-vdW-DF2": -0.8, "optB88-vdW": -1.08, "HSE06-D3(BJ)": -1.05, "ωB97M-V": -1.04, "spread": "0.28 eV (31%)"}, "vibrations": "calculated", "desorption": {"log10_prefactor_per_second_at_250_C": 17.6, "log10_rate_constant_per_second": {"r²SCAN+rVV10": [8.0, 9.8, 11.0], "rev-vdW-DF2": [9.3, 10.9, 12.0], "optB88-vdW": [6.0, 8.2, 9.7], "HSE06-D3(BJ)": [6.3, 8.5, 9.9], "ωB97M-V": [6.5, 8.6, 10.0], "spread": [3.3, 2.7, 2.3]}}}, "fastest_reaction_by_r²SCAN+rVV10_at_250_C": {"equation": "N–H* + Ru(EtCp)₂ → N–Ru(EtCp)* + EtCpH", "doubts": ["Some of these results are doubtful; see the notes after them."], "sort": "exchange of its EtCp with the face's N–H", "lengths_at_its_top_Å": {"N–H, parting": 1.43, "H–C, forming": 1.29, "Ru–N, forming": 2.11}, "reaction_energy_with_the_by_product_in_the_gas_eV": {"r²SCAN+rVV10": 1.74, "rev-vdW-DF2": 1.67, "optB88-vdW": 1.47, "HSE06-D3(BJ)": 1.69, "ωB97M-V": 1.82, "spread": "0.35 eV (20%)"}, "desorption_barrier_of_the_by_product_eV": {"r²SCAN+rVV10": 0.66, "rev-vdW-DF2": 0.56, "optB88-vdW": 0.74, "HSE06-D3(BJ)": 0.54, "ωB97M-V": 0.48, "spread": "0.26 eV (39%)"}, "vibrations": "calculated", "log10_prefactor_per_second_at_250_C": 12.3, "notes_on_the_results": {"doubts": ["A stretch of its way has no located saddle, and a higher one may lie there.", "A path with a saddle 0.18 eV lower was passed over, for its poorer product or its other stages."]}}, "notes_on_the_results": {"doubts": ["The bound molecule comes within 2.7 Å of its periodic image, so its energy includes that contact."]}}}, "inhibitor_on_the_clean_surfaces": {"Ru(0001)": {"whole_molecule": {"held_by": "2 bonds between its S and the face's Ru", "shortest_distances_Å": {"its S to the face's Ru": 2.3}, "bader_charge_of_the_bound_molecule_e": -0.01, "binding_energy_eV": {"r²SCAN+rVV10": -2.08, "rev-vdW-DF2": -1.77, "optB88-vdW": -1.71, "spread": "0.37 eV (18%)"}, "vibrations": "calculated", "desorption": {"log10_prefactor_per_second_at_250_C": 18.3, "log10_rate_constant_per_second": {"r²SCAN+rVV10": [-5.8, -1.2, 1.9], "rev-vdW-DF2": [-2.1, 1.8, 4.5], "optB88-vdW": [-1.4, 2.4, 4.9], "spread": [4.4, 3.6, 3.0]}}}, "fastest_reaction_by_r²SCAN+rVV10_at_250_C": {"equation": "BuSH → SBu* + H*, by S–H scission", "sort": "scission of its S–H bond", "lengths_at_its_top_Å": {"S–H, parting": 1.4}, "bader_charge_of_the_gas's_atoms_at_its_end_e": -0.54, "vibrations": "calculated", "log10_prefactor_per_second_at_250_C": 12.3}, "other_reactions": [{"equation": "BuSH → C₄H₉S* + H*, by C–H scission", "doubts": ["Some of these results are doubtful; see the notes after them."], "notes_on_the_results": {"doubts": ["Its reaction energy is that of a lower form of the product, to which no way was calculated."]}}]}, "Si₃N₄": {"cell": "1.16 nm², 105 atoms before the gas, 1×1 k-points and 510 eV", "whole_molecule": {"held_by": "1 hydrogen bond between its H and the face's N and 1 hydrogen bond between its S and the face's H", "shortest_distances_Å": {"its H to the face's N": 2.03, "its S to the face's H": 2.5}, "bader_charge_of_the_bound_molecule_e": -0.04, "binding_energy_eV": {"r²SCAN+rVV10": -0.77, "rev-vdW-DF2": -0.71, "optB88-vdW": -0.87, "HSE06-D3(BJ)": -0.88, "ωB97M-V": -0.77, "spread": "0.17 eV (22%)"}, "vibrations": "calculated", "desorption": {"log10_prefactor_per_second_at_250_C": 17.4, "log10_rate_constant_per_second": {"r²SCAN+rVV10": [9.4, 10.9, 11.9], "rev-vdW-DF2": [10.1, 11.5, 12.4], "optB88-vdW": [8.2, 9.9, 11.1], "HSE06-D3(BJ)": [8.0, 9.8, 11.0], "ωB97M-V": [9.4, 10.9, 11.9], "spread": [2.1, 1.7, 1.4]}}}, "fastest_reaction_by_r²SCAN+rVV10_at_250_C": {"equation": "NH₂* + BuSH → SBu* + NH₃", "sort": "condensation of its S–H with the face's N–H group", "lengths_at_its_top_Å": {"S–H, parting": 2.42, "H–N, forming": 1.02, "Si–S, forming": 2.84}, "reaction_energy_with_the_by_product_in_the_gas_eV": {"r²SCAN+rVV10": -0.19, "rev-vdW-DF2": -0.22, "optB88-vdW": -0.29, "HSE06-D3(BJ)": -0.34, "ωB97M-V": -0.2, "spread": "0.15 eV (79%)"}, "the_same_with_the_product_settled_to_a_lower_form_which_the_rates_do_not_use_eV": {"r²SCAN+rVV10": -0.32, "rev-vdW-DF2": -0.33, "optB88-vdW": -0.42, "HSE06-D3(BJ)": -0.46, "ωB97M-V": -0.36, "spread": "0.14 eV (44%)"}, "desorption_barrier_of_the_by_product_eV": {"r²SCAN+rVV10": 0.54, "rev-vdW-DF2": 0.51, "optB88-vdW": 0.57, "HSE06-D3(BJ)": 0.56, "ωB97M-V": 0.55, "spread": "0.06 eV (11%)"}, "vibrations": "calculated", "log10_prefactor_per_second_at_250_C": 11.6}, "other_reactions": [{"equation": "BuSH → SBu* + H*, by S–H scission, opening one of the face's Si–N bonds", "notes_on_the_results": {"doubts": ["At 250 °C its product mostly falls back."]}}]}}, "inhibitor_layers": {"Ru(0001)": {"form": "a layer of C₄H₉S from BuSH, held by S–Ru bonds (BuSH → C₄H₉S* + ½ H₂)", "molecules_in_the_cell": 9, "molecules_per_nm2": 5.7, "height_Å": 7.7, "bonds_to_the_face": {"S–Ru": {"for_each_molecule": 2.8, "mean_Å": 2.37}}, "share_of_the_face_hidden_from_above": 0.99, "widest_opening_from_above_Å": 0.2, "widest_opening_with_one_missing_Å": 2.3, "energy_of_adding_the_first_eV": {"r²SCAN+rVV10": -2.93, "rev-vdW-DF2": -2.64, "optB88-vdW": -2.6, "spread": "0.33 eV (11%)"}, "loss_by_heat": {"equation": "C₄H₉S* → C₄H₉* + S*", "doubts": ["Some of these results are doubtful; see the notes after them."], "reaction_energy_eV": {"r²SCAN+rVV10": 0.16, "rev-vdW-DF2": 0.11, "optB88-vdW": 0.09, "spread": "0.07 eV (44%)"}, "vibrations": "calculated and estimated", "log10_rate_of_crossing_its_top_per_molecule_per_second": {"r²SCAN+rVV10": [4.7, 6.3, 7.4], "rev-vdW-DF2": [5.4, 6.8, 7.8], "optB88-vdW": [5.0, 6.5, 7.6], "spread": [0.7, 0.5, 0.4]}, "notes_on_the_results": {"doubts": ["By r²SCAN+rVV10 at 250 °C its product mostly falls back, so its rate of crossing is an upper limit on its decomposing by this path.", "In C₄H₉S* → C₄H₉* + S* nothing was followed to the gas. Its products were reached by no joined path, and may still lie far above their lowest places. So the molecule may decompose nearly as fast as it crosses that top.", "Its reaction energy is that of a lower form of the product, to which no way was calculated.", "The layer is crowded, in that its weakest molecule gains 1.0 eV less than a lone one in r²SCAN+rVV10. Any one molecule's loss can relieve that, so a fast loss may only thin the layer.", "Some states of C₄H₉S* → C₄H₈ + SH* were found at another of the layer's molecules than its first path, so the atoms that are listed for those may be a bystander's."]}}, "loss_by_H₂": {"equation": "C₄H₉S* + H₂ → BuSH + H*", "doubts": ["Some of these results are doubtful; see the notes after them."], "note": "In r²SCAN+rVV10 its top is crossed far faster than this, and the rate is set by the escape of what leaves.", "reaction_energy_with_the_by_product_adsorbed_eV": {"r²SCAN+rVV10": 0.46, "rev-vdW-DF2": 0.58, "optB88-vdW": 0.65, "spread": "0.19 eV (41%)"}, "reaction_energy_with_the_by_product_in_the_gas_eV": {"r²SCAN+rVV10": 1.57, "rev-vdW-DF2": 1.49, "optB88-vdW": 1.74, "spread": "0.25 eV (16%)"}, "vibrations": "calculated", "log10_rate_per_molecule_per_second": {"r²SCAN+rVV10": [-9.5, -5.2, -2.9], "rev-vdW-DF2": [-7.8, -4.5, -2.4], "optB88-vdW": [-10.8, -6.9, -4.3], "spread": [3.0, 2.4, 1.9]}, "notes_on_the_results": {"doubts": ["Another proposed path, which might be lower, came to nothing in DFT.", "A stretch of its way has no located saddle, and a higher one may lie there.", "Its saddle is very loose, or another motion's.", "This is of H₂'s binding. No bound state of the whole molecule was found.", "The layer is crowded, in that its weakest molecule gains 1.0 eV less than a lone one in r²SCAN+rVV10. Any one molecule's loss can relieve that, so a fast loss may only thin the layer."]}}}, "Si₃N₄": {"height_Å": 4.0, "bonds_to_the_face": {"S–Si": {"for_each_molecule": 1.0, "mean_Å": 2.16}}, "share_of_the_face_hidden_from_above": 0.75, "widest_opening_with_one_missing_Å": 5.9, "face's_protons_left_in_the_cell": {"N–H": 9}, "energy_of_adding_the_first_eV": {"r²SCAN+rVV10": -0.42, "rev-vdW-DF2": -0.42, "optB88-vdW": -0.54, "HSE06-D3(BJ)": -0.61, "ωB97M-V": -0.45, "spread": "0.19 eV (45%)"}, "notes_on_the_results": {"doubts": ["By r²SCAN+rVV10 this form wouldn't be taken up in 100 s at 100 Pa and then stay for a second, between 100 and 300 °C, so the layer may not form."]}}}, "precursor_on_a_full_layer": {"Ru(0001)": {"note": "These take the layer as given, though r²SCAN+rVV10 doesn't show it to stay at 150 or 250 or 350 °C.", "not_searched": ["The clean face's reaction Ru(EtCp)₂ → Ru(EtCp)* + EtCp* wasn't searched here."], "whole_molecule": {"held_by": "no bond or hydrogen bond, going by distances", "shortest_distances_Å": {"its H to an inhibitor's H": 2.16}, "height_of_its_Ru_above_the_undisturbed_layer's_highest_heavy_atom_Å": 3.6, "bader_charge_of_the_bound_molecule_e": 0.01, "binding_energy_eV": {"r²SCAN+rVV10": -0.57, "rev-vdW-DF2": -0.49, "optB88-vdW": -0.75, "spread": "0.26 eV (46%)"}, "vibrations": "estimated", "desorption": {"log10_rate_constant_per_second": {"r²SCAN+rVV10": [12.7, "at once", "at once"], "rev-vdW-DF2": ["at once", "at once", "at once"], "optB88-vdW": [10.7, 12.1, 13.1]}}}}, "Si₃N₄": "It wasn't calculated, since this layer isn't shown to stay at any of these temperatures, by any of the methods."}, "precursor_on_a_layer_with_one_molecule_missing": {"Si₃N₄": "It wasn't calculated, since this layer isn't shown to stay at any of these temperatures, by any of the methods."}, "comparison": {"about": "These are calculated steps on ideal slabs, and no forecast of whether or where a film grows, even where the methods agree. A rule that we built on such steps called 22 of 50 published cases of selective deposition rightly (44%), where always saying “no selectivity” gets 25. What follows comes from the same states as the rates above. The precursor's uptake is how often an empty site gains it for at least a second. Where the bound molecule stays that long, every collision is assumed to count, less any that a calculated saddle before that state turns back. Otherwise it's the collisions times the chance of its likeliest reaction that leaves its central atom there. It has a range where a product can fall back or carry that atom off, or where the whole molecule, if it ignored its neighbours, would fill most sites but leaves within a second, as the further step that uses that state up takes a second or no time. Where r²SCAN+rVV10 has a by-product leave within that second, its calculated exit is the further step, and gives no range. By our own criterion the inhibitor stays where a lone molecule takes the layer's form within 100 s at 100 Pa, and then can't return to the gas within a second. A form that loses an H to a metal, or an acidic one to a bare metallic nitride's N or a metal's adsorbed O (whose hop to the metal is assumed), stays instead unless it's over 0.2 eV uphill in free energy, with that H adsorbed or gone as H₂ at 0.1 Pa, and always where we lack the H's energy. The layer is then taken to be complete, unless heat removes one of its molecules, or takes one over the top of a scission on a metal (other than a β hydrogen's), within a second, which may only thin it, and the precursor then has no rate. Nor has it where a form that wouldn't last crosses such a top, or loses one of two fragments other than H, sooner than it returns to the gas. Otherwise, where no form stays the surface is taken to be clean, though a few molecules may still break there, and where only another form does, whose layer wasn't calculated, the precursor has no rate. A layer is full by our own cut-off on what a further molecule gains, and a missing molecule's site is as it was before the inhibitor came. Further bonds, cross-links and reactions of a molecule's leftover ligands are left out, and only a few sorts of loss were searched. A form that has given off a by-product is assumed not to return, though on a hydroxylated oxide it might, by taking a neighbouring OH's proton.", "the_inhibitor's_fate": {"Ru(0001)": {"r²SCAN+rVV10": ["thins or decomposes", "thins or decomposes", "thins or decomposes"], "rev-vdW-DF2": ["thins or decomposes", "thins or decomposes", "thins or decomposes"], "optB88-vdW": ["thins or decomposes", "thins or decomposes", "thins or decomposes"]}, "Si₃N₄": {"r²SCAN+rVV10": ["reacts too slowly to stay", "reacts too slowly to stay", "reacts too slowly to stay"], "rev-vdW-DF2": ["reacts too slowly to stay", "reacts too slowly to stay", "reacts too slowly to stay"], "optB88-vdW": ["reacts too slowly to stay", "reacts too slowly to stay", "reacts too slowly to stay"], "HSE06-D3(BJ)": ["reacts too slowly to stay", "reacts too slowly to stay", "reacts too slowly to stay"], "ωB97M-V": ["reacts too slowly to stay", "reacts too slowly to stay", "reacts too slowly to stay"]}}, "log10_of_the_precursor's_uptake_on_Ru(0001)_over_that_on_Si₃N₄": {"without the inhibitor": {"r²SCAN+rVV10": [24.2, 20.6, 18.1], "rev-vdW-DF2": [24.3, 20.7, 18.2], "optB88-vdW": [20.4, 17.5, 15.5], "spread": [3.9, 3.2, 2.7]}}, "at_250_C": {"the inhibitor": "By r²SCAN+rVV10, on Ru(0001) the inhibitor thins or decomposes, and on Si₃N₄ it reacts too slowly to stay. On Ru(0001) heat breaks up a better-held molecule of the layer in very roughly 10^-6 s (C₄H₉S* → C₄H₉* + S*, +0.2 eV), though its fragments may rejoin. What that leaves can differ from the calculated gap. On Si₃N₄ the inhibitor would react in about 10^4.7 s, so a longer dose or a slightly lower barrier would leave some of it.", "without the inhibitor": "By r²SCAN+rVV10, on Ru(0001) the precursor binds by 3.2 eV and stays, and is assumed to be taken up at every collision, which is an upper limit, as any barrier on its way in is left out. On Ru(0001) its bound state already has a bond far longer than in the gas, and so is partly reacted. On Si₃N₄ the precursor is taken up by reacting (N–H* + Ru(EtCp)₂ → N–Ru(EtCp)* + EtCpH), at under 10^-10 s⁻¹. On Si₃N₄ part of that reaction's way has no calculated top, so the rate may be too high. On Si₃N₄ that reaction may have an easier way than the one that is given, so the rate may be too low. Its calculated uptake is at least tenfold faster on Ru(0001) by all 3 methods."}}, "run_times": {"about": "Measured hours of all the calculations that this pair draws on, most of which other records share. A card is a GPU.", "programs": ["dft", "dft", "PET-MAD-S 1.6.0", "dft-python", "simple-dftd3 1.7"], "r²SCAN+rVV10": {"core_hours": 2460.58, "card_hours": 0.31}, "rev-vdW-DF2": {"core_hours": 220.29}, "optB88-vdW": {"core_hours": 268.69}, "HSE06-D3(BJ)": {"core_hours": 0.26, "card_hours": 0.1}, "ωB97M-V": {"core_hours": 0.75, "card_hours": 0.17}, "searches, and other runs": {"core_hours": 891.07, "card_hours": 0.27}}}